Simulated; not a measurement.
{"series": "Capture at the levels of v_Al in α-Al₂O₃", "what_changes": "the charge", "about": "These values are gathered from the members' own records, and the series may have further members that aren't given here. A pair of members is compared in the methods that have both. The methods disagree on it if two put it in opposite orders, each by more than any stated margin, and it's otherwise too close to tell if one is within that margin. Signs are counted likewise. A percentage is null where the mean size is within the margin. Agreement between methods doesn't show that they're right.", "quantities": [{"quantity": "the level above the valence band, in eV", "methods_and_checks": ["DFT, in supercells of 120 to 224 sites, with the screened hybrid HSE06, r²SCAN with 1/ε∞ of exact exchange (DD-r²SCAN), the middle-range hybrid HISS and plain r²SCAN. Each has its own band edges and its own curves, along the line between the two charges' minima. A small v is a vacancy. HSE06's levels passed their lab check, missing 55 measured ones, mostly in Si, Ge and GaN, by 0.13 eV on average (10% of the gap), while HISS's and r²SCAN's failed it. HSE06's differences within a host missed by 0.14 eV, nearly their own mean size, its only three in oxides were about 0.4 eV too shallow, and no gate oxide or silicon nitride was checked."], "members": [{"member": "(+2/+1)", "note": "Its own record has further notes. The search for starts, in HSE06 or r²SCAN, met a state well under its own lowest v_Al(+2), at this charge or another, in which the host had rearranged further or another defect had formed. That state wasn't taken as a start.", "HSE06": 0.73, "DD-r²SCAN": 1.78, "HISS": 1.23, "r²SCAN": 0.11}, {"member": "(0/-1)", "note": "Its own record has further notes.", "HSE06": 1.52, "DD-r²SCAN": 2.6, "HISS": 2.06, "r²SCAN": 0.79}, {"member": "(-1/-2)", "note": "Its own record has further notes.", "HSE06": 1.63, "DD-r²SCAN": 2.72, "HISS": 2.17, "r²SCAN": 0.97}, {"member": "(-2/-3)", "note": "Its own record has further notes.", "HSE06": 1.88, "DD-r²SCAN": 2.97, "HISS": 2.42, "r²SCAN": 1.28}], "agreement": {"margin": 0.03, "all methods": {"on_each_member's_sign": {"agree": 4, "disagree": 0}, "on_each_pair's_order": {"agree": 6, "disagree": 0}}, "DD-r²SCAN against HSE06": {"on_each_member's_sign": {"agree": 4, "disagree": 0}, "on_each_pair's_order": {"agree": 6, "disagree": 0}, "mean_difference": 1.08, "mean_absolute_difference_as_percent_of_the_mean_size": 74.8, "mean_absolute_difference_in_changes_between_members_as_percent_of_their_mean_size": 3.7}, "HISS against HSE06": {"on_each_member's_sign": {"agree": 4, "disagree": 0}, "on_each_pair's_order": {"agree": 6, "disagree": 0}, "mean_difference": 0.53, "mean_absolute_difference_as_percent_of_the_mean_size": 36.8, "mean_absolute_difference_in_changes_between_members_as_percent_of_their_mean_size": 3.4}, "r²SCAN against HSE06": {"on_each_member's_sign": {"agree": 4, "disagree": 0}, "on_each_pair's_order": {"agree": 6, "disagree": 0}, "mean_difference": -0.652, "mean_absolute_difference_as_percent_of_the_mean_size": 45.3, "mean_absolute_difference_in_changes_between_members_as_percent_of_their_mean_size": 12.1}}}, {"quantity": "the mean of the two charges' relaxation energies, in eV", "methods_and_checks": ["DFT, in supercells of 120 to 224 sites, with the screened hybrid HSE06, r²SCAN with 1/ε∞ of exact exchange (DD-r²SCAN), the middle-range hybrid HISS and plain r²SCAN. Each has its own band edges and its own curves, along the line between the two charges' minima. A small v is a vacancy. These missed their lab check: 20 in HSE06, mostly in GaN, were too large by 0.17 eV on average (53% of their mean), as an offset and not a factor, though changes within a host were good to 28%."], "members": [{"member": "(+2/+1)", "note": "Its own record has further notes. r²SCAN's rests on an extended curve.", "HSE06": 1.24, "DD-r²SCAN": 1.61, "HISS": 1.61, "r²SCAN": 0.8}, {"member": "(0/-1)", "note": "Its own record has further notes.", "HSE06": 1.08, "DD-r²SCAN": 1.54, "HISS": 1.54, "r²SCAN": 0.62}, {"member": "(-1/-2)", "note": "Its own record has further notes.", "HSE06": 1.2, "DD-r²SCAN": 1.65, "HISS": 1.64, "r²SCAN": 0.57}, {"member": "(-2/-3)", "note": "Its own record has further notes.", "HSE06": 1.28, "DD-r²SCAN": 1.64, "HISS": 1.64, "r²SCAN": 0.57}], "agreement": {"margin": 0.03, "all methods": {"on_each_member's_sign": {"agree": 4, "disagree": 0}, "on_each_pair's_order": {"disagree": 4}}, "DD-r²SCAN against HSE06": {"on_each_member's_sign": {"agree": 4, "disagree": 0}, "mean_difference": 0.41, "mean_absolute_difference_as_percent_of_the_mean_size": 34.2, "mean_absolute_difference_in_changes_between_members_as_percent_of_their_mean_size": 59.4}, "HISS against HSE06": {"on_each_member's_sign": {"agree": 4, "disagree": 0}, "on_each_pair's_order": {"disagree": 0}, "mean_difference": 0.407, "mean_absolute_difference_as_percent_of_the_mean_size": 34.0, "mean_absolute_difference_in_changes_between_members_as_percent_of_their_mean_size": 57.8}, "r²SCAN against HSE06": {"on_each_member's_sign": {"agree": 4, "disagree": 0}, "mean_difference": -0.56, "mean_absolute_difference_as_percent_of_the_mean_size": 46.7, "mean_absolute_difference_in_changes_between_members_as_percent_of_their_mean_size": 153.1}}}, {"quantity": "the classical barrier to capturing a hole, in eV, where the level is in the gap and the curves give one under 2.5", "methods_and_checks": ["DFT, in supercells of 120 to 224 sites, with the screened hybrid HSE06, r²SCAN with 1/ε∞ of exact exchange (DD-r²SCAN), the middle-range hybrid HISS and plain r²SCAN. Each has its own band edges and its own curves, along the line between the two charges' minima. A small v is a vacancy. These missed their lab check: half of 16 in HSE06 were 0.12 to 2.3 eV where the measured activation energy is under 0.09, so a high one doesn't show that the real capture is slow."], "members": [{"member": "(+2/+1)", "note": "Its own record has further notes. DD-r²SCAN's rests on an extended curve.", "HSE06": 0.06, "DD-r²SCAN": 0.01, "HISS": 0.02}, {"member": "(0/-1)", "note": "Its own record has further notes. HSE06's, DD-r²SCAN's, HISS's and r²SCAN's rest on an extended curve.", "HSE06": 0.03, "HISS": 0.05, "r²SCAN": 0.02}, {"member": "(-1/-2)", "note": "Its own record has further notes. HSE06's, DD-r²SCAN's, HISS's and r²SCAN's rest on an extended curve.", "HSE06": 0.05, "HISS": 0.07}, {"member": "(-2/-3)", "note": "Its own record has further notes. HSE06's, DD-r²SCAN's, HISS's and r²SCAN's rest on an extended curve."}]}]}